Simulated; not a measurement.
{"formula": "Pt2B", "space_group": "P6_3/mmc", "property": "electron–phonon coupling and superconductivity", "method": {"name": "An attempt at harmonic phonons and their coupling to the electrons by linear response in r²SCAN, without spin–orbit coupling", "program": "dft", "known_error": "In our tests, several metals that have been made had an imaginary phonon in PBEsol, and of the 48 that didn't, three had one in r²SCAN."}, "notes": ["The remaining notes are on the crystal's structure and ground state.", "A real form can lie above another if it is made at high pressure or temperature. DFT can also misrank two forms, as r²SCAN puts rutile above anatase, and hcp Co above bcc."], "caution": "The crystal's structure or ground state is in some doubt; see the notes after the results.", "structure": {"cell": {"a": 2.928, "c": 10.333}, "sites": [["Pt", "4f", "1/3", "2/3", 0.6162], ["B", "2c", "1/3", "2/3", 0.25]], "relaxed_in": "r²SCAN", "starting_structure": "a calculated one from the Materials Project"}, "values": {"electron_phonon_coupling_lambda": null, "superconducting_temperature_K": null}, "ground_state": {"method": "r²SCAN", "program": "dft", "energy_above_hull_meV_per_atom": 91, "magnetic_order": "none"}, "notes_on_the_results": {"notes": ["No value is given. In r²SCAN it has an imaginary harmonic phonon, of 1.6i meV at Γ, which is small enough to be an error of the meshes or the functional. Over the two modes of that frequency, Pt has 69% of the atoms' mean square displacement and B 31%. That displacement is 100% in the plane of a and b. Pt moves almost rigidly with its nearest neighbours (B). There were 2 runs, in which the phonons' mesh, the k-points and the Fermi surface's mesh stood for supercells of the following widths. At 12, 35 and 82 Å, a calculated phonon was imaginary, at 1.7i meV. At 12, 47 and 82 Å, a calculated phonon was imaginary, at 1.6i meV. Spin–orbit coupling is left out, which may matter with Pt.", "The remaining notes are on the crystal's structure and ground state.", "The crystal lies 91 meV per atom above another structure of this formula, one built by analogy with a form of Pd₂B, in space group Pnnm."]}, "run_times": {"this_property": ["r²SCAN single point, 2 runs (6 atoms): 5 s (192 k-points) and 11 s (1,445 k-points) on 4 vCPUs (AMD EPYC).", "r²SCAN relaxation (6 atoms, 676 k-points, 5 steps): 12 s on 4 vCPUs (AMD EPYC).", "r²SCAN DFPT electron–phonon coupling with its ground state, Boltzmann resistivity and Eliashberg equations, stopped early after an imaginary phonon, 2 runs (6 atoms, 32-point q-mesh): 16 min (864 k-points) and 26 min (2,048 k-points) on 60 vCPUs (Intel Xeon).", "Together these used 42 vCPU-hours."]}}